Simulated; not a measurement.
{"formula": "MgGa2SnAs4", "space_group": "I-42m", "property": "point defect", "of": {"defect": "Al on Mg's site"}, "method": {"name": "r²SCAN+rVV10 supercell at one k-point, searched from several starting structures in PBEsol, corrected for its size, and set against HSE06's band edges", "program": "VASP 6.6.1, with our DFT code for the band edges and the permittivity, and pydefect 0.10.1 for the correction", "known_error": "Twenty donors' levels were 0.15 eV from measured ones on average, but the seven deeper than 0.1 eV were 0.4 off and the worst 1.4; formation energies were 0.5 eV off for Schottky and Frenkel pairs, nearly all in halides, and a like calculation of neutral oxygen vacancies was 0.8 eV off."}, "notes": ["Charges from +1 to −1 were calculated, in a supercell of 48 atoms whose images lie 10.9 Å apart. There, at one mean-value k-point, away from Γ, VASP relaxed ten defect structures with PBEsol, and then, with r²SCAN+rVV10, the best at each charge that the defect held. A relaxation stops, often at its first step in the second functional, once it is predicted to gain under 4 meV more in the first or 8 meV in the second, and that gain is counted. One that runs out of steps may have up to 50 meV left. The size correction (after Kumagai and Oba) uses a static permittivity of 13.2 to 13.4 by axis.", "Only the nearest neighbours are listed, so longer bonds may be left out.", "The remaining notes are on the crystal's structure and ground state.", "With spin–orbit coupling a gap in r²SCAN+rVV10 is usually too narrow, so it needn't be nearer the real one than the gap without."], "caution": "Some of these results are doubtful; see the notes after them.", "structure": {"cell": {"a": 5.819, "c": 11.735}, "sites": [["Mg", "2a", 0, 0, 0], ["Ga", "4d", 0, 0.5, 0.25], ["Sn", "2b", 0, 0, 0.5], ["As", "8i", 0.2471, 0.2471, 0.1333]], "relaxed_in": "r²SCAN+rVV10", "starting_structure": "a calculated one from the Alexandria database"}, "values": {"host_band_gap_eV": 1.17, "stable_charges": [1, 0], "transition_levels": [{"charges": "+1/0", "above_valence_band_eV": 1.16, "below_conduction_band_eV": 0.01, "kind": "shallow donor"}], "formation_energy_with_fermi_level_at_valence_band_top_eV": {"+1": -0.63, "0": 0.53}, "formation_energy_with_fermi_level_in_mid_gap_eV": -0.05, "growth_for_these_energies": {"favours_the_defect": "most", "chemical_potentials_from_elements_at_0_K_eV": {"Al": -1.04, "Mg": -1.25}, "in_equilibrium_with": ["the phases into which the crystal would decompose, in its place", "solid MgSnAs₂ from the Materials Project", "solid AlAs from the Materials Project", "solid SnAs from the Materials Project"]}}, "ground_state": {"method": "r²SCAN+rVV10", "program": "our DFT code", "energy_above_hull_meV_per_atom": 24, "magnetic_order": "none"}, "notes_on_the_results": {"notes": ["Aligned by the mean electrostatic potential, HSE06's valence-band top lies 0.17 eV below r²SCAN+rVV10's, and its conduction-band bottom 0.19 eV above r²SCAN+rVV10's, whose gap is 0.81 eV with the supercell's settings. These values leave out spin–orbit coupling, which narrows the ground state's gap by 0.10 eV. Unless it is said below, a deep level stays put while those edges move, so its depth changes by that edge's shift.", "The level (+1/0) is shallow: no deeper state of its electron was found by a search that began in PBEsol, and a hydrogen-like model with a calculated band mass of 0.086 free-electron masses binds it by under 0.01 eV.", "At a charge of +1, it has 4 As at 2.49 Å, where Mg had 4 As at 2.57 Å.", "These energies put the crystal 24 meV per atom above its competing phases of other formulas, which is within the functional's error, so it is taken as level with them, which narrows the chemical potentials' range or fixes them.", "At a charge of −1 the extra electrons spread widely from each of the search's usual starting structures that settled in PBEsol, whose conduction band lies too low. So four distorted starting structures were relaxed again at a k-point where that band lies 0.41 eV higher. None gave a settled structure with those electrons localised in the gap. A DX centre isn't ruled out.", "With the Fermi level less than 0.63 eV above the valence-band top its energy is below zero, so it would form until it had pushed the Fermi level back.", "The remaining notes are on the crystal's structure and ground state.", "At its size, the gap in r²SCAN+rVV10 is typically 20 to 40% too narrow, by our tests, and can be under half the real one."]}, "run_times": {"this_property": ["Our DFT code, r²SCAN single point, 2 runs (8 atoms): 5 s (75 k-points) and 13 s (200 k-points) on 4 vCPUs (Intel Xeon).", "Our DFT code, r²SCAN single point with band energies, 3 runs (8 atoms): from 6 s (5×5×5 k-mesh, bands at 4 k-points) to 12 s (147 k-points, bands at 70 k-points) on 4 vCPUs, summing to 28 s.", "Our DFT code, HSE06 single point with band energies (8 atoms, 75 k-points, bands at 1 k-point): 58 s on 16 vCPUs (Intel Xeon).", "Our DFT code, r²SCAN DFPT Γ-point phonons, permittivity and Born charges with their ground state (8 atoms, 147 k-points, further k-points of its own for the field's response): 62 s on 16 vCPUs (AMD EPYC).", "pydefect, finite-size charge corrections, 9 runs: 2 s each on 4 vCPUs (Intel Xeon), summing to 18 s.", "Its runs, timed or not, include those on the perfect crystal, and any on an element, but not those behind its hull of competing phases."]}}